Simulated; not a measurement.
{"material": "amorphous SiO₂/largely crystalline HfO₂ with an oxide layer of 75% Na and 25% Mo", "family": "dipole layers between amorphous silica and largely crystalline hafnia", "design": {"dopant": "Na", "codopant": "Mo", "share": 25}, "added_cations_1e14_per_cm2": {"Mo": 1.81, "Na": 5.44}, "method": "Learned potentials made this structure. NEP89 quenched the two films, and PET-MAD relaxed them, and then, with every mass set to 25 u, melted the middle of the stack at 5000 K, held it at 3200 K for 4.5 ps, cooled it to 1400 K in 9 ps and then to 100 K, and relaxed it. r²SCAN at 500 eV (PAW, Γ point, dipole correction) then relaxed it for up to 12 steps, towards 0.12 eV/Å. Atoms tagged 0 stayed where the potentials put them, and those tagged 2 moved as one body. The undoped stacks' and crystalline oxides' values were calculated beforehand in the DFT code, with the same PAW files. A threshold shift is the vacuum step of a blank, which is the same stack with a layer of HfO₂, less this stack's.", "check_against_measurements": "This method missed its check: for six elements, differences between mean shifts were 0.32 V off, where 0.25 was allowed and predicting no change gives 0.44. That supports a large change's direction, and not its size. The other quantities are unchecked. No measured shift was compared for Mo. No measured shift was compared for Na.", "limits": "There is no silicon channel, gate metal or fixed charge, and the layer was put at the interface by hand. The potentials have no explicit long-range electrostatics. PET-MAD's energies favour large dipoles more than r²SCAN's do, so it probably exaggerates differences between layers. The slab's free faces can set its gap. The melt's height is fixed by an assumed volume for each oxide, which the added thickness mostly repeats.", "note": "This is one small glass. Its step scatters from glass to glass by 0.6 to 1.2 V, depending on the layer, so only the mean of many is a prediction. A state's shares are as the DFT code divides it among the atoms, and another division would give other shares.", "zero_of_the_shifts": "The blank only adds HfO₂ to HfO₂, which should shift nothing, yet its vacuum step lies 0.26 ± 0.05 V from that of the stack with no layer, for an unknown cause. So the zero of these shifts is unsure by about that much, and those from the blank were mostly more negative than the measured ones.", "threshold_shift_of_all_cells_V": {"mean": -1.388, "standard_error": 0.07, "cells": 127, "mean_from_the_stack_with_no_layer": -1.122}, "r2SCAN": {"vacuum_step_hafnia_less_silica_eV": -0.633, "slab_gap_eV": 2.693, "highest_filled_state_shares": {"O": 0.95, "Si": 0.0, "Hf": 0.05, "Na": 0.0, "Mo": 0.0}, "lowest_empty_state_shares": {"O": 0.4, "Si": 0.01, "Hf": 0.02, "Na": 0.02, "Mo": 0.56}, "threshold_shift_V": -1.069, "largest_force_left_eV_per_angstrom": 0.295, "dopants": {"Mo": {"effective_coordination_number": 3.86, "oxygen_bond_angstrom": 1.799, "share_of_its_oxygens_on_Si": 0.11, "share_of_its_oxygens_on_Hf": 0.67}, "Na": {"effective_coordination_number": 4.47, "oxygen_bond_angstrom": 2.411, "share_of_its_oxygens_on_Si": 0.38, "share_of_its_oxygens_on_Hf": 0.69}}, "Si_O_Si_bridges": 45, "oxygens_on_one_Si": 7, "O_O_bonds": 0}, "structure_from_the_learned_potentials": {"cell_angstrom": [10.5, 10.5, 28.0], "elements": "O O O O O Si Si Si Si O Si Si O O O O O O O O Si Si O O Si Si O O O O Si O O Si Si O O Si O O Si Si Si Si O Si O O O O O O Si Si O O O Si O O O O O Si O O O O O Si O O Hf O Hf Hf Hf Hf O O O O O O O O O O O Hf O O O O O O O O O O O O O O Hf Hf Hf O O O O O Hf Hf Hf O O O O O Hf Hf Hf Hf Hf Hf O Hf O Hf Hf O O O O O Hf Hf O O Hf O O O O O O O O Na O Mo Na O Na Na Mo Na O O Na", "tags": "01101001111001001110010101100011110000111111101110000111000000000011100122111121112121122122212112121221121221212121121212212222112211112122211211111111111111111", "positions_angstrom": [[1.5, 6.109, 8.337], [9.952, 2.188, 11.579], [0.436, 10.24, 11.238], [9.453, 1.032, 5.01], [10.325, 7.685, 11.827], [4.208, 8.184, 6.016], [9.647, 2.476, 5.805], [9.453, 6.454, 11.26], [0.816, 8.702, 10.954], [3.92, 9.325, 10.396], [7.451, 4.08, 9.326], [3.072, 6.487, 8.204], [7.533, 4.379, 7.707], [9.893, 4.969, 11.831], [8.498, 3.562, 5.392], [2.8, 2.696, 7.33], [2.262, 1.49, 9.66], [1.26, 3.703, 10.478], [5.568, 7.516, 11.003], [9.347, 2.106, 7.368], [7.524, 4.675, 6.12], [10.162, 3.67, 10.837], [7.769, 8.031, 7.449], [3.992, 2.831, 11.051], [6.704, 9.218, 7.479], [0.238, 7.046, 8.649], [7.964, 6.897, 11.675], [3.265, 4.152, 5.245], [8.193, 6.123, 5.736], [9.105, 8.671, 5.209], [2.375, 2.538, 10.914], [5.849, 2.122, 12.87], [9.135, 0.614, 9.531], [5.521, 2.219, 11.25], [9.963, 10.041, 5.522], [0.976, 9.902, 5.002], [5.645, 8.907, 6.294], [2.952, 1.328, 8.194], [5.644, 0.659, 10.777], [1.856, 2.126, 12.404], [6.516, 6.249, 11.24], [3.821, 7.772, 11.024], [9.534, 0.592, 11.111], [5.393, 1.691, 14.425], [9.677, 6.34, 9.656], [2.338, 2.895, 5.773], [8.465, 0.074, 12.118], [3.544, 6.713, 9.754], [6.851, 5.47, 9.876], [3.351, 7.867, 7.369], [0.69, 3.065, 5.641], [9.98, 10.101, 7.144], [4.397, 5.188, 5.883], [4.956, 10.248, 9.621], [6.031, 9.24, 8.952], [6.061, 5.315, 12.48], [5.934, 4.643, 5.68], [2.359, 10.478, 5.618], [3.961, 5.355, 7.452], [3.424, 9.337, 5.196], [2.252, 0.192, 7.25], [2.692, 1.472, 5.023], [4.458, 0.77, 8.458], [8.807, 7.499, 6.342], [10.143, 7.243, 7.205], [4.354, 6.725, 5.268], [0.621, 8.443, 9.363], [8.999, 3.716, 9.724], [6.536, 2.986, 10.188], [9.003, 0.622, 7.926], [7.481, 0.161, 7.496], [2.189, 8.123, 11.459], [4.061, 5.04, 22.569], [5.211, 3.289, 22.994], [8.396, 8.498, 18.876], [6.057, 10.423, 17.327], [2.917, 8.339, 18.798], [0.443, 10.247, 17.748], [10.461, 3.299, 22.998], [1.842, 8.74, 17.226], [6.862, 6.918, 19.272], [9.571, 1.091, 17.16], [2.769, 3.297, 22.944], [9.568, 10.206, 19.263], [5.532, 5.041, 21.18], [7.001, 1.794, 17.36], [9.394, 6.672, 18.889], [5.531, 8.542, 21.177], [10.458, 10.298, 22.992], [4.779, 6.007, 13.828], [8.016, 10.296, 22.943], [8.058, 8.546, 20.986], [5.532, 1.544, 21.175], [3.773, 1.459, 14.5], [2.766, 10.294, 22.94], [9.818, 8.484, 17.28], [9.27, 2.603, 14.063], [2.81, 1.549, 20.985], [4.047, 6.543, 18.412], [2.809, 8.548, 20.98], [9.267, 3.419, 18.701], [5.208, 10.293, 22.99], [5.206, 6.791, 22.992], [5.393, 6.806, 15.49], [3.226, 3.271, 15.273], [1.397, 10.299, 21.467], [2.854, 1.717, 18.874], [8.06, 5.045, 20.988], [10.457, 6.795, 22.994], [4.624, 8.968, 17.74], [8.015, 6.799, 22.943], [7.134, 8.612, 17.207], [6.65, 3.293, 21.468], [8.444, 1.583, 18.797], [1.4, 3.299, 21.469], [4.517, 1.256, 17.74], [3.517, 4.014, 17.044], [8.061, 1.548, 20.987], [6.948, 10.336, 19.188], [8.018, 3.296, 22.945], [2.717, 4.985, 18.832], [4.059, 8.542, 22.566], [9.309, 8.546, 22.571], [5.506, 3.21, 17.811], [6.646, 6.792, 21.468], [9.312, 5.045, 22.572], [2.765, 6.798, 22.936], [4.064, 1.542, 22.568], [1.751, 6.791, 19.421], [8.129, 5.03, 18.821], [6.648, 10.294, 21.468], [0.281, 8.548, 21.181], [4.148, 3.386, 19.283], [1.798, 1.26, 17.233], [1.227, 2.994, 14.976], [6.488, 5.021, 17.456], [9.313, 1.548, 22.572], [5.74, 7.056, 17.447], [0.282, 1.551, 21.181], [2.81, 5.043, 20.983], [1.395, 6.797, 21.465], [1.916, 10.29, 19.341], [3.269, 4.806, 14.095], [0.281, 5.047, 21.179], [0.363, 0.417, 14.229], [0.26, 6.969, 15.277], [1.185, 5.472, 17.37], [9.011, 5.465, 16.696], [6.131, 0.442, 15.16], [7.06, 9.193, 11.296], [5.455, 3.095, 15.346], [10.366, 6.621, 16.916], [8.356, 0.201, 14.381], [6.836, 3.312, 19.387], [1.557, 6.829, 13.342], [0.33, 3.109, 17.174], [0.374, 2.037, 13.695], [7.78, 3.878, 15.444], [3.9, 7.273, 12.684], [1.588, 3.284, 19.288], [3.06, 10.236, 15.881]]}, "structure_after_r2SCAN": {"cell_angstrom": [10.5, 10.5, 28.0], "elements": "O O O O O Si Si Si Si O Si Si O O O O O O O O Si Si O O Si Si O O O O Si O O Si Si O O Si O O Si Si Si Si O Si O O O O O O Si Si O O O Si O O O O O Si O O O O O Si O O Hf O Hf Hf Hf Hf O O O O O O O O O O O Hf O O O O O O O O O O O O O O Hf Hf Hf O O O O O Hf Hf Hf O O O O O Hf Hf Hf Hf Hf Hf O Hf O Hf Hf O O O O O Hf Hf O O Hf O O O O O O O O Na O Mo Na O Na Na Mo Na O O Na", "tags": "01101001111001001110010101100011110000111111101110000111000000000011100122111121112121122122212112121221121221212121121212212222112211112122211211111111111111111", "positions_angstrom": [[1.5, 6.109, 8.337], [10.017, 2.174, 11.492], [0.487, 10.229, 11.242], [9.453, 1.032, 5.01], [10.444, 7.628, 11.796], [4.208, 8.184, 6.016], [9.647, 2.476, 5.805], [9.491, 6.468, 11.245], [0.887, 8.695, 10.956], [3.986, 9.351, 10.429], [7.501, 4.118, 9.286], [3.072, 6.487, 8.204], [7.533, 4.379, 7.707], [9.875, 4.954, 11.803], [8.498, 3.562, 5.392], [2.8, 2.696, 7.33], [2.214, 1.48, 9.623], [1.284, 3.742, 10.456], [5.658, 7.575, 10.914], [9.347, 2.106, 7.368], [7.524, 4.675, 6.12], [10.184, 3.672, 10.792], [7.769, 8.031, 7.449], [3.993, 2.882, 10.862], [6.704, 9.218, 7.479], [0.25, 7.058, 8.647], [8.043, 6.993, 11.698], [3.265, 4.152, 5.245], [8.193, 6.123, 5.736], [9.105, 8.671, 5.209], [2.385, 2.549, 10.844], [6.092, 2.519, 12.498], [9.152, 0.586, 9.527], [5.54, 2.33, 10.995], [9.963, 10.041, 5.522], [0.976, 9.902, 5.002], [5.645, 8.907, 6.294], [2.952, 1.328, 8.194], [5.669, 0.72, 10.741], [1.922, 2.031, 12.307], [6.609, 6.337, 11.238], [3.894, 7.768, 10.995], [9.58, 0.568, 11.097], [5.665, 2.239, 14.044], [9.686, 6.346, 9.64], [2.338, 2.895, 5.773], [8.569, 0.059, 12.168], [3.568, 6.72, 9.736], [6.983, 5.49, 9.925], [3.351, 7.867, 7.369], [0.69, 3.065, 5.641], [9.98, 10.101, 7.144], [4.397, 5.188, 5.883], [4.993, 10.261, 9.614], [6.023, 9.238, 8.929], [6.179, 5.41, 12.477], [5.934, 4.643, 5.68], [2.359, 10.478, 5.618], [3.961, 5.355, 7.452], [3.424, 9.337, 5.196], [2.252, 0.192, 7.25], [2.692, 1.472, 5.023], [4.458, 0.77, 8.458], [8.807, 7.499, 6.342], [10.143, 7.243, 7.205], [4.354, 6.725, 5.268], [0.674, 8.44, 9.361], [9.027, 3.702, 9.687], [6.48, 2.99, 9.846], [9.003, 0.622, 7.926], [7.481, 0.161, 7.496], [2.28, 8.192, 11.477], [4.432, 5.893, 21.938], [5.582, 4.142, 22.363], [8.749, 9.358, 18.23], [6.336, 11.222, 16.812], [3.237, 9.175, 18.185], [0.789, 11.097, 16.999], [10.832, 4.152, 22.367], [2.142, 9.474, 16.606], [7.24, 7.736, 18.646], [10.034, 2.117, 16.64], [3.14, 4.149, 22.313], [9.938, 11.031, 18.555], [5.903, 5.893, 20.549], [7.366, 2.6, 16.779], [9.772, 7.546, 18.218], [5.902, 9.395, 20.546], [10.829, 11.15, 22.362], [4.849, 5.955, 13.827], [8.387, 11.149, 22.312], [8.429, 9.399, 20.355], [5.904, 2.396, 20.544], [4.086, 1.83, 14.158], [3.138, 11.146, 22.309], [10.098, 9.367, 16.578], [9.277, 2.51, 13.865], [3.182, 2.401, 20.354], [4.411, 7.372, 17.872], [3.18, 9.4, 20.35], [9.637, 4.28, 18.25], [5.58, 11.145, 22.359], [5.577, 7.643, 22.361], [5.433, 7.406, 15.054], [3.229, 3.393, 15.076], [1.768, 11.151, 20.836], [3.226, 2.601, 18.299], [8.431, 5.897, 20.357], [10.828, 7.648, 22.363], [4.936, 9.753, 17.138], [8.386, 7.652, 22.312], [7.458, 9.425, 16.554], [7.021, 4.145, 20.837], [8.82, 2.443, 18.207], [1.771, 4.152, 20.838], [4.868, 2.098, 17.209], [3.863, 4.725, 16.455], [8.432, 2.401, 20.356], [7.318, 11.13, 18.608], [8.39, 4.149, 22.314], [3.096, 5.83, 18.203], [4.43, 9.394, 21.935], [9.681, 9.398, 21.94], [5.867, 4.028, 17.216], [7.017, 7.645, 20.838], [9.684, 5.898, 21.941], [3.136, 7.65, 22.305], [4.436, 2.395, 21.938], [2.085, 7.625, 18.785], [8.488, 5.87, 18.194], [7.019, 11.146, 20.837], [0.652, 9.4, 20.55], [4.522, 4.238, 18.717], [2.243, 2.231, 16.529], [1.164, 3.479, 14.498], [6.862, 5.826, 16.812], [9.684, 2.4, 21.941], [6.06, 7.858, 16.859], [0.654, 2.404, 20.55], [3.181, 5.895, 20.352], [1.766, 7.649, 20.834], [2.259, 11.162, 18.634], [3.21, 4.871, 13.775], [0.652, 5.899, 20.548], [0.751, 0.69, 14.561], [0.508, 7.814, 14.685], [1.63, 6.334, 16.684], [9.467, 6.17, 16.143], [6.484, 1.037, 14.755], [6.866, 9.342, 11.749], [5.664, 3.713, 14.842], [10.743, 7.451, 16.341], [8.694, -0.085, 14.467], [7.197, 4.166, 18.764], [1.74, 6.572, 13.107], [0.598, 4.158, 16.681], [0.437, 2.13, 13.607], [8.206, 4.29, 14.905], [4.012, 7.16, 12.564], [1.946, 4.142, 18.663], [3.317, 10.196, 14.789]]}, "run_times": ["melt and quench of 2 cells with the learned potential PET-MAD, 64 runs (161 atoms): 1,928 to 7,036 s each on 4 vCPUs (AMD EPYC, Intel Xeon).", "r²SCAN relaxation, 127 runs (161 atoms): 103 to 718 s each on 16 vCPUs (AMD EPYC, Intel Xeon).", "HSE06 single point, 4 runs (161 atoms): 745 to 790 s each on 16 vCPUs (AMD EPYC, Intel Xeon)."]}